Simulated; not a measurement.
{"formula": "TeO3", "space_group": "C2/m", "property": "electric field gradients and quadrupole couplings", "method": {"name": "r²SCAN+rVV10", "program": "dft", "known_error": "In our tests on 74 crystals, 83 quadrupole couplings of various elements lay typically 10% from the measured ones, and within 25% four times in five, though small ones can be far off."}, "notes": ["The gradients are for atoms at rest. Vzz is the tensor's principal value of largest size. A coupling is the size of eQVzz/h, for the isotope's tabulated quadrupole moment Q (Stone, IAEA, INDC(NDS)-0833, 2021). A site's number counts its element's sites in the structure's order.", "Spin–orbit coupling is left out, which can move the gradients at and beside Te. In our tests it moved some heavy elements' by next to nothing, and Bi's in Bi₂Se₃ by over half.", "The remaining notes are on the crystal's structure and ground state.", "The gap in r²SCAN+rVV10 is typically 20 to 30% too narrow, by our tests."], "caution": "Some of these results are doubtful; see the notes after them.", "structure": {"cell": {"a": 5.166, "b": 8.939, "c": 4.975, "beta": 109.62}, "sites": [["Te", "4g", 0, 0.1664, 0], ["O", "4i", 0.1961, 0, 0.2314], ["O", "8j", 0.2375, 0.1885, 0.7707]], "relaxed_in": "r²SCAN+rVV10", "starting_structure": "a calculated one from the Alexandria database"}, "values": {"sites": {"Te": {"Vzz_1e21_V_per_m2": 5.82, "asymmetry": 0.09}, "O1": {"Vzz_1e21_V_per_m2": 12.6, "asymmetry": 0.92, "Vzz_axis": "along b", "isotope": "17O", "quadrupole_coupling_size_MHz": 7.78, "highest_NQR_line_MHz": 2.08}, "O2": {"Vzz_1e21_V_per_m2": 12.5, "asymmetry": 0.92, "Vzz_axis": "at 40° to its shortest bond (to Te)", "isotope": "17O", "quadrupole_coupling_size_MHz": 7.76, "highest_NQR_line_MHz": 2.08}}}, "ground_state": {"method": "r²SCAN+rVV10", "program": "dft", "energy_above_hull_meV_per_atom": 72, "magnetic_order": "none"}, "notes_on_the_results": {"notes": ["By Löwdin's projections, O1's p orbital along the axis of Vzz holds 1.43 electrons, and the two across it 1.76 each on average; O2's p orbital along the axis of Vzz holds 1.44 electrons, and the two across it 1.77 each on average. These counts move charge from anions to cations, so they compare only between sites with like neighbours, and to about 0.03 electron. In our tests such counts followed large changes of a gradient, but not always those of about 10%.", "Where the asymmetry is near 1, Vzz's sign and axis say little.", "The remaining notes are on the crystal's structure and ground state.", "The crystal lies 72 meV per atom above another structure of this formula, a measured one (COD 7035629) in space group R-3c, whose strongest bonds, judged by their lengths, form a three-dimensional network."]}, "run_times": {"this_property": ["r²SCAN+rVV10 single point with electric field gradients (8 atoms, 392 k-points): 12 s on 4 vCPUs (AMD EPYC).", "r²SCAN+rVV10 single point (8 atoms, 392 k-points): 18 s on 4 vCPUs (AMD EPYC).", "Together these used 2.0 vCPU-minutes."]}}